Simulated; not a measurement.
{"formula": "Ir6Sn5B2", "space_group": "P-62m", "property": "Bader charges", "method": {"name": "r²SCAN, with Bader's analysis of the density", "program": "our DFT code", "known_error": "In our tests on over 100 crystals, our DFT code's and VASP's mean charges of an element differed by 0.01 e in the median, and by about 0.3 e at most, in perchlorates, where our DFT code's match a calculation with all the electrons."}, "notes": ["Sites are numbered by element in the order of the structure's list, and are given only where an element's atoms differ by 0.05 e or more.", "A Bader charge is not an oxidation state: in a salt it's usually smaller, and in an alloy it also counts how the atoms share the space.", "Our own script averages the atoms' charges, and gives any maximum of the density on a bond between two like atoms of a non-metal or metalloid to those atoms.", "Electrons between the atoms, as in an electride, count as an atom's unless the density has a maximum there.", "The values leave out spin–orbit coupling."], "values": {"mean_charges_e": {"Ir": -0.81, "Sn": 0.88, "B": 0.22}, "charges_of_unlike_sites_e": {"Sn1": 0.79, "Sn2": 0.94}, "mean_basin_volumes_Å3": {"Ir": 19.2, "Sn": 17.4, "B": 6.1}}, "structure": {"cell": {"a": 6.645, "c": 5.611}, "sites": [["Ir", "6i", 0.2536, 0, 0.2456], ["Sn", "2c", "1/3", "2/3", 0], ["Sn", "3g", 0.597, 0, 0.5], ["B", "1a", 0, 0, 0], ["B", "1b", 0, 0, 0.5]], "relaxed_in": "r²SCAN", "starting_structure": "a measured one from the Crystallography Open Database"}, "ground_state": {"method": "r²SCAN", "program": "our DFT code", "energy_above_hull_meV_per_atom": 0, "magnetic_order": "none"}, "run_times": {"this_property": ["Our DFT code, r²SCAN single point with Bader charges (13 atoms, 576 k-points): 45 s on 4 vCPUs (AMD EPYC)."]}}